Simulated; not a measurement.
{"formula": "CaAgBi", "space_group": "Pnma", "property": "optical response and colour of a metal", "method": {"name": "r²SCAN+rVV10", "program": "dft", "known_error": "In our tests on 21 metals, its reflectance near 633 nm missed the measured one by 4 percentage points in the median, but by 19 to 28 in copper, TiN and AuAl₂, and in an earlier test by 38 in VN."}, "notes": ["The spectrum is that of independent particles, without local fields or spin–orbit coupling. The free electrons' damping isn't calculated, but taken as 0.1 eV. The transitions between bands are smeared by 0.1 eV, and their lifetimes, which would smooth peaks and dips, are left out.", "A reflectance is a flat surface's at normal incidence, and the colour is that of its mirror reflection in daylight. They and ε are means over polarisations. The film is free-standing and has that mean ε, and the sunlight is AM1.5G. The sphere is far smaller than the wavelength, and a value for a range is a mean over photon energy.", "r²SCAN+rVV10 puts the filled d bands of Ag too high, so any transitions from them begin too low, in a true metal by some tenths of an eV.", "The remaining notes are on the crystal's structure and ground state.", "The ground state's two gaps alone don't show whether spin–orbit coupling has inverted the bands."], "caution": "Some of these results are doubtful; see the notes after them.", "values": {"unscreened_plasma_energy_of_free_electrons_eV": null, "polarisation_of_plasmon_and_onset": "none, as they are those of the mean ε", "lowest_plasmon_eV": null, "interband_onset_eV": null, "reflectance_percent": {"450 nm": 54, "550 nm": 51, "633 nm": 46, "650 nm": 45}, "permittivity_at_633_nm": {"ε1": 20, "ε2": 14}, "interband_ε2": {"0.5 eV": 2.9, "0.75 eV": 3.3, "1 eV": 4.8, "1.25 eV": 6.4, "1.5 eV": 9.0, "2 eV": 15, "3 eV": 20, "5 eV": 6.1}, "colour_CIELAB": {"L*": 76, "a*": -1, "b*": -4, "C*": 4}, "sunlight_absorbed_by_an_opaque_piece_percent": 54, "daylight_through_a_10_nm_film_percent": 20, "width_of_hyperbolic_range_eV": 0.0, "absorption_of_a_small_sphere_in_water_um2_per_um3": {"400 to 700 nm": 8.0, "700 to 1350 nm": 1.8}, "mean_interband_ε2_from_800_to_2500_nm": 5.3}, "structure": {"cell": {"a": 7.822, "b": 4.629, "c": 8.654}, "sites": [["Ca", "4c", 0.0281, 0.25, 0.1947], ["Ag", "4c", 0.1259, 0.25, 0.5593], ["Bi", "4c", 0.2489, 0.25, 0.8817]], "relaxed_in": "r²SCAN+rVV10", "starting_structure": "a calculated one from the Open Quantum Materials Database"}, "ground_state": {"method": "r²SCAN+rVV10", "program": "dft", "energy_above_hull_meV_per_atom": 10, "magnetic_order": "none"}, "notes_on_the_results": {"notes": ["In this method it is a semimetal, whose few free carriers depend on how the Fermi level is smeared. Their plasma energy comes out about 0.3 eV (0.2 along a, 0.4 along b and 0.2 along c), which is too rough to count as a value, and the plasmon gets none either.", "Up to 8 eV, the mean ε₂ of the transitions between bands has a local peak of 24 at 2.7 eV. It is already over 1 at 0.3 eV, the lowest energy that is looked at, so no onset is given.", "At 633 nm, depending on the polarisation, it reflects 48% along a, 41% along b and 49% along c, a contrast of 9 points by the unrounded values.", "The absorption of a small sphere of it in water has no strong, clear peak between 0.5 and 5 eV, but rises to 84 μm² per μm³ by 5 eV. The sphere's plasmon needs ε₁ near −3.5 and a small ε₂.", "From 2.72 eV to 3.45 eV, ε₁ is negative for one polarisation and positive for another. But to count as hyperbolic it has to be larger in size than ε₂ in both, and no such range is 0.05 eV wide. Within that stretch it comes nearest at 2.88 eV, where ε is 4.4 + 24i along a, 7.9 + 21i along b and −7.6 + 21i along c.", "The remaining notes are on the crystal's structure and ground state.", "The crystal lies 10 meV per atom above another structure of this formula, one from the Materials Project in space group P6_3mc.", "The ground state's bands, in r²SCAN+rVV10, touch or overlap only slightly, and that functional can close a real gap."]}, "run_times": {"this_property": ["r²SCAN+rVV10 single point with independent-particle optics (12 atoms, 108 k-points, 195 bands, k·p interpolation between the k-points): 1.8 min on 4 vCPUs (Intel Xeon)."]}}